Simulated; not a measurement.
{"formula": "La2MgRhO6", "space_group": "P-1", "property": "lattice thermal conductivity", "of": {"temperature_K": 300}, "method": {"name": "harmonic phonons by finite displacements in r²SCAN", "program": "Our DFT code for the forces and phonopy 4.13 for the interpolation, with our own scripts for the force constants and sums", "known_error": "In our tests of r²SCAN, 11 of 136 crystals with a measured structure had an imaginary mode, and in 7 crystals whose lowest mode was at 20i to 73i cm⁻¹, VASP's lay within 9 cm⁻¹ of it."}, "notes": ["The electrons are smeared by 0.15 eV, which weakens any anomaly that comes from the Fermi surface.", "The k-points can move a metal's low modes far: in our tests a denser mesh raised one by half in one metal, and made a large imaginary one real in another.", "The spectrum is that of this magnetic state, and weak moments that the real metal lacks could hide an instability.", "Wavevectors q are in the reciprocal axes of the conventional cell.", "The remaining notes are on the crystal's structure and ground state.", "Without a U, r²SCAN can turn an insulating oxide or halide with moments into a metal.", "r²SCAN can give a metal moments that are too large, or that the real one lacks, and can choose the wrong order."], "caution": "Some of these results are doubtful; see the notes after them.", "values": {"conductivity_W_per_m_K": null}, "structure": {"cell": {"a": 5.495, "b": 5.516, "c": 5.531, "alpha": 60.91, "beta": 61.45, "gamma": 61.6}, "sites": [["La", "2i", 0.2456, 0.2501, 0.2559], ["Mg", "1a", 0, 0, 0], ["Rh", "1h", 0.5, 0.5, 0.5], ["O", "2i", 0.1866, 0.3204, 0.7232], ["O", "2i", 0.2313, 0.8148, 0.6813], ["O", "2i", 0.3337, 0.7468, 0.1733]], "relaxed_in": "r²SCAN", "starting_structure": "a calculated one from the Alexandria database"}, "ground_state": {"method": "r²SCAN", "program": "our DFT code", "energy_above_hull_meV_per_atom": 9, "magnetic_order": "ferromagnetic"}, "notes_on_the_results": {"notes": ["No conductivity was calculated, since the Boltzmann equation needs every phonon to be real.", "There are imaginary modes at 1 of the 8 wavevectors that were calculated. The lowest calculated mode is 58i cm⁻¹ at q = (1/2, 0, 1/2). It has 53% of its kinetic energy on O and 47% on La. O moves furthest. So in r²SCAN the crystal would distort at 0 K, but that functional can invent such a mode in a magnetic metal. In our test it gave a stable ferromagnet (hcp Co) a mode of about 250i cm⁻¹ in two codes, where PBEsol has a real one at 266 cm⁻¹.", "The remaining notes are on the crystal's structure and ground state.", "The crystal's relaxation began in space group R-3 with 10 atoms in the primitive cell, and didn't keep that symmetry.", "The crystal lies 9 meV per atom above another structure of this formula, a measured one (COD 1521886) in space group P2_1/c.", "The ground state leaves out spin–orbit coupling, which is strong on Rh, and can change or remove the moments, and with them the order and any gap."]}, "run_times": {"this_property": ["Our DFT code, r²SCAN single point, 170 runs (spin-polarised): from 20 s (10 atoms, 8×8×8 k-mesh) to 6.8 min (20 atoms, 840 k-points) on 16 vCPUs, summing to 4.0 h.", "phonopy, phonon spectrum and thermal properties from given force constants (10 atoms): 2 s on 4 vCPUs (AMD EPYC).", "phonopy, phonon density of states from given force constants (10 atoms): 2 s on 4 vCPUs (AMD EPYC).", "Together these used 64 vCPU-hours."]}}